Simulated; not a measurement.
{"formula": "PdTe", "space_group": "P6_3/mmc", "property": "barrier to an atom's migration", "of": {"atom": "Pd", "mechanism": "vacancy", "path": "the easiest"}, "method": {"name": "r²SCAN in a supercell, on paths from nudged elastic bands in the learned potential PET-MAD", "program": "The DFT code, with UPET 0.3.1 and ASE 3.30 for the paths", "known_error": "For vacancies in eight pure metals in our tests, plain r²SCAN missed measured barriers by 0.12 eV on average."}, "notes": ["The barrier is the least energy, above the lowest form of one isolated vacancy, at which the hops that were found join into an endless path. The energy to make the vacancy, its binding to other defects, and zero-point motion are left out.", "The supercell has 48 atoms and repeats every 10.1 Å, with the crystal's lattice held. The vacancy is neutral, since the crystal is a metal.", "The potential's own figures, the neighbours at the saddle and the size corrections come from structures that the learned potential PET-MAD relaxed and DFT didn't. The potential was trained on r²SCAN.", "Each energy has its own size correction, for the strain between the defect and its periodic copies, which the potential finds in a cell of 288 atoms.", "The search follows a limited number of forms and hops, and can miss a lower path.", "Fixed settings of the search for hops, unless a run says otherwise: BFGS relaxes the defect's forms to 0.015 eV/Å or for 150 steps, whichever comes first. Each hop is first relaxed halfway along, in up to 5 of the roomiest ways past the atoms in between. Only hops that may bear on a barrier, and a few more, get a band, by one of those ways. Another way gets one only if its middle lies below that band's top, so a lower way can be missed. A band starts with 5 to 9 images between its ends, and has springs of 1 eV/Å² and the improved tangent. FIRE moves it to 0.3 eV/Å or for 25 steps, and then, with its top image climbing and looser limits for the others, to 0.04 eV/Å or for 80 steps. A band that passes a resting place is split there. A top image that hasn't settled is then moved on its own, by BFGS. A hop is given up if its ends relax to other places, if over 0.12 eV/Å is left on its top image, or if an atom jumps over 2.2 Å between images. In a larger cell BFGS relaxes each form and saddle to 0.01 eV/Å or for 110 steps, with a saddle kept from moving along its band. Any band still running 120 minutes into the search is stopped, and so is any relaxation at 180 minutes.", "Fixed settings of DFT's correction of a hop: it takes up to 10 quasi-Newton steps, which start from the potential's force constants and move no atom over 0.2 Å. They end once the next is predicted to change the energy by under 0.02 eV, or 0.06 after the last that is allowed, and that change is added. A saddle whose first forces reach 0.15 eV/Å (rms) is also tested by a step off it, if any step is left.", "The values leave out spin–orbit coupling."], "caution": "Some of these results are doubtful; see the notes after them.", "values": {"barrier_eV": 0.67, "path_crosses_the_crystal": "along c", "hops_calculated_in_DFT": [{"between": "two Pd sites", "length_Å": 2.87, "direction": "along c", "saddle_above_the_lowest_form_eV": 0.67}, {"between": "two Pd sites", "length_Å": 5.07, "direction": "along ⟨201⟩", "saddle_above_the_lowest_form_eV": 0.91}], "neighbours_of_the_moving_atom": {"at_the_limiting_saddle": "3 Te at 2.57 Å", "nearest_other_atom_there": "Te at 3.78 Å", "nearest_Te_there_had_they_not_moved": "2.41 Å", "nearest_Te_when_it_is_on_its_lattice_site": "6 at 2.81 Å"}, "size_correction_in_the_barrier_eV": 0.01, "by_the_learned_potential_alone": {"barrier_eV": 0.76, "energies_along_the_limiting_hop_without_size_correction_eV": [0.0, 0.24, 0.62, 0.75, 0.57, 0.21, 0.0], "limiting_hop_bows_by_Å": 0.0}}, "structure": {"cell": {"a": 4.183, "c": 5.739}, "sites": [["Pd", "2a", 0, 0, 0], ["Te", "2c", "1/3", "2/3", 0.25]], "relaxed_in": "r²SCAN", "starting_structure": "a measured one from the Crystallography Open Database"}, "ground_state": {"method": "r²SCAN", "program": "dft", "energy_above_hull_meV_per_atom": 23, "magnetic_order": "none"}, "notes_on_the_results": {"notes": ["For the vacancy and the saddle, DFT's energy is that of a structure which the potential relaxed and DFT didn't, since DFT's forces on it were already small.", "On the potential's vacancy and saddle, r²SCAN found forces of 0.06 eV/Å (rms), for which the change from relaxing, under 0.02 eV, was only estimated.", "Of 3 candidate hops, the potential has a finished band for each. With no correction for the cell's size, it has the limiting hop's top at 0.75 eV. The lowest hop that this calculation left to the potential is one of 4.18 Å along a, with its top at 0.88 eV.", "Joining hops into one network in all three directions takes 0.90 eV, by a calculation that rests partly on structures which only the potential relaxed.", "In the supercell the potential has 0.75 eV for the saddle that limits its own easiest path, and on the same structures, with no atom moved, a second potential, PET-OMat, has 0.60 eV.", "The remaining notes are on the crystal's structure and ground state.", "Learned potentials relaxed some other structures of this formula and put them higher, and DFT didn't calculate them, so one may still be lower."]}, "run_times": {"this_property": ["The learned potential PET-MAD, relaxations and nudged elastic bands for a vacancy's hops, then single points of the smaller cell in PET-OMat (47 atoms, at least 3 paths, minima and saddles relaxed again with 287 atoms): 6.6 min on 16 vCPUs (AMD EPYC).", "The learned potential PET-MAD, finite-difference Hessian to precondition DFT's steps, 3 runs (47 atoms): 35 to 39 s each on 4 vCPUs (AMD EPYC), summing to 1.9 min.", "r²SCAN single point, 4 runs (47 atoms, 54 k-points): 35 s to 2.5 min each on 16 vCPUs (AMD EPYC), summing to 6.1 min.", "Together these used 3.5 vCPU-hours."]}}